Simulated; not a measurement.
{"formula": "Sr2LaGaO5", "space_group": "Fmmm", "property": "band gap", "method": {"name": "HSE06, without phonons or spin–orbit coupling, but for the values that name the coupling", "program": "dft"}, "notes": ["Coordinates of k are in the reciprocal axes of the conventional cell."], "structure": {"cell": {"a": 9.583, "b": 9.702, "c": 11.353}, "sites": [["Sr", "8f", 0.25, 0.25, 0.25], ["Sr", "8g", 0.1734, 0, 0], ["La", "8h", 0, 0.3208, 0], ["Ga", "8i", 0, 0, 0.2486], ["O", "8e", 0.25, 0.25, 0], ["O", "16m", 0, 0.1474, 0.1463], ["O", "16n", 0.1429, 0, 0.356]], "relaxed_in": "r²SCAN", "starting_structure": "a calculated one from the Materials Project"}, "values": {"band_gap_eV": 4.99, "gap_type": "indirect", "valence_top_at": "Γ", "conduction_bottom_at": "zone-boundary point k = (0, 0, 1)", "least_direct_gap_eV": 5.06, "least_direct_gap_at": "Γ", "band_gap_with_spin_orbit_eV": 4.99}, "ground_state": {"method": "r²SCAN", "program": "dft", "energy_above_hull_meV_per_atom": 4, "band_gap_eV": 3.96, "magnetic_order": "none"}, "notes_on_the_results": {"notes": ["Spin–orbit coupling doesn't change the gap in r²SCAN on this structure, and so is taken not to change HSE06's."], "on_the_method": {"known_error": "In our tests on crystals other than halides to which it gave 4 to 6 eV, HSE06 missed 14 measured band gaps by 0.4 eV on average, nearly always too narrow, and 28 edges of absorption by as much, either way."}}, "run_times": {"this_property": ["HSE06 single point with band energies (18 atoms, 3×3×3 k-mesh, bands at 4 k-points): 13 s on 16 vCPUs (AMD EPYC).", "r²SCAN+SOC single point with band energies (18 atoms, 32 k-points, with a search for the band edges over many further k-points): 22 s on 16 vCPUs (AMD EPYC).", "Together these used 9.3 vCPU-minutes.", "Of these, the runs added for a study of the band edges with spin–orbit coupling (methods run: r²SCAN+SOC) used 5.9 vCPU-minutes.", "A calculation may also rest on runs that weren't added for it."]}}